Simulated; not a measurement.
{"formula": "Rh8Sn", "space_group": "I4/mmm", "property": "plasma frequency and Fermi velocity", "method": {"name": "r²SCAN", "program": "The DFT code and BoltzTraP2 26.3.1", "known_error": "In our tests on 28 metals, its plasma frequencies missed the measured ones by 13% in the median and were mostly too high, most of all in the magnets Fe and FeSn, at 1.7 and 2.6 times the measured."}, "notes": ["BoltzTraP2 interpolated the bands from 2615 irreducible k-points. The sums over the Fermi surface are at 300 K, without spin–orbit coupling. The plasma frequency is Drude's, unscreened. All electrons are taken to have one mean free path λ, which isn't calculated. Correlations that make electrons heavier are left out.", "These are the figures of the magnetic order that is given, and can change much with that order."], "caution": "The crystal's structure or ground state is in some doubt; see the notes after the results.", "values": {"plasma_frequency_eV": 4.4, "rms_fermi_velocity_1e5_m_per_s": 2.86, "resistivity_times_mean_free_path_1e-16_ohm_m2": 8.07, "lowest_plasma_frequency_eV": 4.25, "highest_plasma_frequency_eV": 4.68, "resistivity_times_mean_free_path_along_best_axis_1e-16_ohm_m2": 6.99, "resistivity_times_mean_free_path_along_worst_axis_1e-16_ohm_m2": 8.74, "spin_polarisation_of_current_percent": 34}, "structure": {"cell": {"a": 8.181, "c": 3.866}, "sites": [["Rh", "8h", 0.3283, 0.3283, 0], ["Rh", "8i", 0.3368, 0, 0], ["Sn", "2a", 0, 0, 0]], "relaxed_in": "r²SCAN", "starting_structure": "a calculated one from the Alexandria database"}, "ground_state": {"method": "r²SCAN", "program": "dft", "energy_above_hull_meV_per_atom": 56, "magnetic_order": "ferromagnetic", "kind_of_order_is_decided_in_this_method": false}, "notes_on_the_results": {"notes": ["The plasma frequency is 4.25 eV in the ab plane and 4.68 along c, with a root mean square of 4.40.", "The resistivity times λ is 8.74 × 10⁻¹⁶ Ω m² in the ab plane and 6.99 along c, with a harmonic mean of 8.07.", "The mean plasma frequency is 3.60 eV for the majority spin and 2.53 eV for the minority spin, which add in squares. In these sums the two spins have 0.72 and 0.58 states per eV and atom, with root-mean-square velocities of 3.15 and 2.46 × 10⁵ m/s. With one relaxation time, the current's spin polarisation is 34%, in favour of the majority spin.", "The remaining notes are on the crystal's structure and ground state.", "The magnetic order is undecided, since the lowest states are too close to rank with confidence. DFT often gives a metal weak moments that the real one lacks, so this one's may not be real."]}, "run_times": {"this_property": ["r²SCAN single point with band energies, 16 runs (9 atoms, 648 k-points, spin-polarised): from 8 s (bands at 78 k-points) to 66 s (bands at 436 k-points) on 16 vCPUs, summing to 7.5 min.", "BoltzTraP2, band interpolation and Boltzmann transport, 5 runs (9 atoms, 25 bands): from 6 s (159 irreducible k-points) to 56 s (2,615 irreducible k-points) on 4 vCPUs, summing to 99 s.", "Together these used 2.1 vCPU-hours."]}}